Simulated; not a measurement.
{"formula": "NaSr2ReO6", "space_group": "P2_1/c", "property": "refractive index and optical absorption", "method": {"name": "r²SCAN by independent particles, moved to HSE06's gap, without excitons, local fields, phonons or spin–orbit coupling", "program": "dft", "known_error": "In our tests on 54 crystals with direct gaps over 1.2 eV, it missed the refractive index measured below the gap by 3% on average, while Abbe numbers were about a quarter too high, and absorption near the edge was often only half the measured."}, "notes": ["If p, d or f levels of Re form a band edge, spin–orbit coupling mixes them, which can brighten a weak or forbidden transition, though not one that parity forbids, and can shrink the spread between polarisations.", "The onsets share the error of HSE06's gap. In our tests on 25 oxides of early transition metals to which it gave 2 to 4 eV, HSE06 missed the measured gap, mostly an edge of absorption, by 0.4 eV on average, and was usually too wide.", "The remaining notes are on the crystal's structure and ground state.", "The gap in r²SCAN is typically 20 to 30% too narrow, by our tests."], "caution": "Some of these results are doubtful; see the notes after them.", "structure": {"cell": {"a": 5.687, "b": 5.869, "c": 9.858, "beta": 125.03}, "sites": [["Na", "2a", 0, 0, 0], ["Sr", "4e", 0.237, 0.0515, 0.7478], ["Re", "2d", 0.5, 0, 0.5], ["O", "4e", 0.1938, 0.1793, 0.4618], ["O", "4e", 0.2777, 0.7357, 0.4523], ["O", "4e", 0.3582, 0.0277, 0.276]], "relaxed_in": "r²SCAN", "starting_structure": "a calculated one from the Alexandria database"}, "values": {"refractive_index_at_long_wavelengths": 2.11, "electronic_permittivity": 4.46, "refractive_index_at_589_nm": 2.21, "refractive_index_at_589_nm_by_polarisation": {"at 4° from c": 2.19, "nearly perpendicular to the bc plane": 2.21, "along b": 2.21}, "birefringence_at_long_wavelengths": 0.017, "birefringence_at_589_nm": 0.021, "abbe_number": 15, "onset_of_direct_absorption_at_1_per_μm_eV": 3.89, "onset_above_band_gap_eV": 0.29, "onset_of_direct_absorption_at_10_per_μm_eV": 4.09, "direct_absorption_at_589_nm_per_μm": 0, "efficiency_of_an_ideal_solar_cell_0.5_μm_thick_by_direct_absorption_percent": 0.2}, "ground_state": {"method": "r²SCAN", "program": "dft", "energy_above_hull_meV_per_atom": 0, "magnetic_order": "none"}, "notes_on_the_results": {"notes": ["Every transition is moved up by 1.00 eV, which makes the least direct gap 3.71 eV, as in HSE06. The band gap in HSE06 is 3.60 eV, and without phonons nothing is absorbed between the two.", "The transition across r²SCAN's least direct gap, at Γ, is forbidden or nearly so: its Kane energy 2|p|²/m is under 0.01 eV. The first transition at that point whose mean Kane energy is 1 eV or more lies 1.21 eV higher.", "Some polarisation reaches 1 per μm at 3.83 eV, and at 3.95 eV all of them do, a spread of 0.12 eV. The first polarisation lies along c and the last perpendicular to the bc plane, 90° apart.", "Up to 11 eV, the mean ε₂, smoothed by 0.1 eV, has peaks of 8.7 at 4.5 eV, 8.9 at 5.2 eV, 3.2 at 6.2 eV and 5.5 at 9.7 eV.", "Spin–orbit coupling, which is left out, narrows the least direct gap by 0.09 eV, and may move the onsets by as much.", "The remaining notes are on the crystal's structure and ground state.", "Learned potentials relaxed some other structures of this formula and put them higher, and DFT didn't calculate them, so one may still be lower."]}, "run_times": {"this_property": ["HSE06 single point with band energies (20 atoms, 36 k-points, bands at 7 k-points): 30 s on 16 vCPUs (Intel Xeon).", "r²SCAN single point with independent-particle optics (20 atoms, 72 k-points, 36-point k-mesh for the optics, 169 bands, k·p interpolation between the k-points): 92 s on 4 vCPUs (Intel Xeon).", "r²SCAN single point with independent-particle optics (20 atoms, 72 k-points, 1 k-point for the optics, 62 empty bands): 45 s on 4 vCPUs (Intel Xeon).", "Together these used 17 vCPU-minutes."]}}